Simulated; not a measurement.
{"formula": "BaZn(SeO4)2", "space_group": "R-3", "property": "relaxed structure and formation energy", "method": {"name": "r²SCAN", "program": "dft", "known_error": "On oxides and halides in our tests, it missed measured formation enthalpies by 0.07 eV per atom and volumes by 1% on average. Its competing phases and elements may have used any of our builds. Put on one zero, their energies agreed within 0.13 meV per atom in nine of ten, but about one magnetic run in fifty ended in another state."}, "notes": ["A learned potential took the relaxation's first steps, and DFT finished it. No distortion of lower symmetry was looked for, except any that an order of spins or orbitals brings, so the crystal may be unstable against one.", "The hull is built from a list of measured and predicted phases of these elements, in the same method. Most of those were relaxed by a learned potential and then loosely by DFT, which in a few left the potential's cell as it was.", "A label such as O1 counts that element's sites, in the structure's order.", "The formation energy is relative to bcc Ba, hcp Zn, trigonal Se and O₂ molecules.", "Our list of phases has no other structure of this formula, so none was compared.", "The gap in r²SCAN is typically 20 to 30% too narrow, by our tests."], "structure": {"cell": {"a": 5.031, "c": 22.607}, "sites": [["Ba", "3a", 0, 0, 0], ["Zn", "3b", 0, 0, 0.5], ["Se", "6c", 0, 0, 0.2415], ["O", "6c", 0, 0, 0.3146], ["O", "18f", 0.013, 0.3567, 0.8882]], "relaxed_in": "r²SCAN", "before_relaxation": {"source": "a calculated one from the Alexandria database", "space_group": "R-3", "cell": {"a": 5.107, "c": 23.299}, "sites": [["Ba", "3a", 0, 0, 0], ["Zn", "3b", 0, 0, 0.5], ["Se", "6c", 0, 0, 0.241], ["O", "6c", 0, 0, 0.3132], ["O", "18f", 0.0113, 0.3562, 0.8881]]}}, "values": {"formation_energy_eV_per_atom": -1.432, "energy_above_hull_meV_per_atom": 23, "cohesive_energy_eV_per_atom": 4.04, "band_gap_eV": 4.03, "gap_is_direct": false, "least_direct_gap_eV": 4.26, "density_g_per_cm3": 4.91, "volume_Å3_per_atom": 13.77, "magnetic_order": "none", "dimensions_of_bonding": 3, "is_polar": false, "nearest_neighbours_Å": {"Se–O": 1.65, "Zn–O": 2.09, "Ba–O": 2.94}, "neighbours": {"Ba": "12 O (6 at 2.94 and 6 at 3.08 Å) [distorted BaO₁₂ cuboctahedron]", "Zn": "6 O at 2.09 Å [ZnO₆ octahedron]", "Se": "4 O at 1.65 Å [SeO₄ tetrahedron, angles 106 to 113°]", "O1": "1 Se at 1.65 Å and 3 Ba at 2.94 Å", "O2": "1 Se at 1.65 Å, 1 Zn at 2.09 Å (Se–O–Zn 127°) and 1 Ba at 3.08 Å"}, "lowest_mixture_of_other_formulas": [{"formula": "BaSeO4", "space_group": "Pnma", "share_of_atoms": 0.5, "formation_energy_eV_per_atom": -1.875, "structure_is_from": "the Materials Project"}, {"formula": "ZnSeO4", "space_group": "Pnma", "share_of_atoms": 0.5, "formation_energy_eV_per_atom": -1.035, "structure_is_from": "the Materials Project"}], "energy_above_that_mixture_meV_per_atom": 23}, "notes_on_the_results": {"notes": ["Through its 12 O, Ba shares edges with 6 Ba and 6 Se, and corners with 6 Zn. Through its 6 O, Zn shares corners with 6 Ba and 6 Se. Through its 4 O, Se shares edges with 3 Ba, and corners with 3 Zn.", "No moments survive from a start with parallel spins.", "The band gap is indirect, from the zone-boundary point k = (0, 0, 1.5) to Γ. The least direct gap lies at a point near k = (0, 0, 0.2). Here k is in the reciprocal axes of the conventional cell."]}, "run_times": {"relaxation_and_ground_state": ["The learned potential PET-MAD, first guess at the structure, which DFT may not use (12 atoms): 10 s on 4 vCPUs (AMD EPYC).", "r²SCAN single point, 2 runs (12 atoms): 8 s (64 k-points, spin-polarised) and 11 s (256 k-points) on 4 vCPUs (AMD EPYC).", "r²SCAN relaxation (12 atoms, 64 k-points, 5 steps): 9 s on 4 vCPUs (AMD EPYC).", "r²SCAN single point with band energies, 3 runs (12 atoms, 64 k-points): from 6 s (bands at 13 k-points) to 12 s (bands at 68 k-points) on 4 vCPUs (AMD EPYC), summing to 25 s.", "Together these used 4.2 vCPU-minutes."]}}